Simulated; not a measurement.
{"formula": "CuC2N3", "space_group": "Cmcm", "property": "vacancy", "of": {"defect": "Cu vacancy", "charge": 0}, "method": {"name": "r²SCAN+rVV10 supercell, relaxed in a fixed cell", "program": "dft", "known_error": "In 25 pure metals the vacancy's energy was 0.3 eV from the measured one on average and up to 1.1 eV off, and five vacancies other than O's in compounds with a gap were 0.2 to 1.1 eV too low; no alloy or metallic compound was checked, and of magnetic compounds only two oxides, whose O vacancies were 0.3 and 0.9 eV too high."}, "notes": ["Only the neutral defect was calculated, though in a crystal with a gap a charged one may cost less.", "The remaining notes are on the crystal's structure and ground state.", "The gap in r²SCAN+rVV10 is typically 20 to 30% too narrow, by our tests."], "values": {"formation_energy_with_its_atom_put_in_its_element_eV": null, "element_as": null, "change_of_net_moment_muB": null}, "structure": {"cell": {"a": 3.37, "b": 5.791, "c": 15.611}, "sites": [["Cu", "4a", 0, 0, 0], ["C", "8f", 0, 0.1842, 0.1767], ["N", "4c", 0, 0.2846, 0.25], ["N", "8f", 0, 0.1197, 0.1059]], "relaxed_in": "r²SCAN+rVV10", "starting_structure": "a calculated one from the Materials Cloud three-dimensional crystals database, as copied in the data set Massive Atomic Diversity"}, "ground_state": {"method": "r²SCAN+rVV10", "program": "dft", "energy_above_hull_meV_per_atom": 346, "magnetic_order": "none"}, "notes_on_the_results": {"notes": ["Its energy isn't settled. Of the 71 atoms over 5.1 Å away, it moves 41 by more than the 0.5 Å that is allowed. The largest such move is N's 0.88 Å, so the supercell may be too small for it, or the crystal unstable. In a supercell of 108 atoms that repeats every 10.1 Å, the calculation gave 1.21 eV for the vacancy, against fcc Cu (space group Fm-3m). The vacancy is set against the supercell relaxed without it, which lies 0.04 eV above the undistorted crystal. The cell's net moment changed by 1.00 μB. A lone vacancy's energy in this crystal may be very different, so nothing here counts as a value. A learned potential (PET-OMat) gave DFT its first guess."]}, "run_times": {"this_property": ["The learned potential PET-OMat, relaxations of a supercell with a vacancy (107 atoms, 1 defect position): 3.7 min on 16 vCPUs (Intel Xeon).", "r²SCAN+rVV10 relaxation in a fixed cell, 3 runs (4 k-points): from 32 s (108 atoms, 8 steps) to 2.0 min (107 atoms, spin-polarised, 6 steps) on 16 vCPUs, summing to 3.4 min.", "r²SCAN+rVV10 relaxation in a fixed cell, 2 runs (107 atoms, 4 k-points): 5 s (spin-polarised, 5 steps) and 5 s (11 steps) on one H100 GPU.", "r²SCAN+rVV10 single point, 3 runs: from 4 s (12 atoms, 36 k-points) to 5.1 min (107 atoms, 4 k-points, spin-polarised) on 4 vCPUs, summing to 5.3 min.", "r²SCAN+rVV10 single point, 6 runs: from 31 s (107 atoms, 4 k-points, spin-polarised) to 2.2 min (107 atoms, 16 k-points, spin-polarised) on 16 vCPUs, summing to 7.5 min.", "r²SCAN+rVV10 single point (107 atoms, 4 k-points, spin-polarised): 3 s on one H100 GPU.", "Together these used 4.2 vCPU-hours and 14 s of an H100.", "Its runs, timed or not, include those on the perfect crystal, but not any shared ones behind its element's energy."]}}